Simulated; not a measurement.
{"formula": "Ca2NiAuN", "space_group": "P4/mmm", "property": "relaxed structure and formation energy", "method": {"name": "r²SCAN", "program": "dft", "known_error": "On magnetic metals in our tests, it missed measured formation enthalpies by 0.08 eV per atom and volumes by 2% on average. Its competing phases and elements may have used any of our builds. Put on one zero, their energies agreed within 0.13 meV per atom in nine of ten, but about one magnetic run in fifty ended in another state."}, "notes": ["A learned potential took the relaxation's first steps, and DFT finished it. No distortion of lower symmetry was looked for, except any that an order of spins or orbitals brings, so the crystal may be unstable against one.", "The hull is built from a list of measured and predicted phases of these elements, in the same method. Most of those were relaxed by a learned potential and then loosely by DFT, which in a few left the potential's cell as it was.", "In our tests the cohesive energies of 22 transition metals missed by 0.4 eV per atom on average, and a compound carries its elements' errors in proportion.", "The states at the Fermi level are averaged over about 0.1 eV.", "Our list of phases has no other structure of this formula, so none was compared."], "caution": "Some of these results are doubtful; see the notes after them.", "structure": {"cell": {"a": 4.987, "c": 3.596}, "sites": [["Ca", "2e", 0, 0.5, 0.5], ["Ni", "1a", 0, 0, 0], ["Au", "1c", 0.5, 0.5, 0], ["N", "1b", 0, 0, 0.5]], "relaxed_in": "r²SCAN", "before_relaxation": {"source": "a calculated one from the Alexandria database", "space_group": "P4/mmm", "cell": {"a": 5.039, "c": 3.612}, "sites": [["Ca", "2e", 0, 0.5, 0.5], ["Ni", "1a", 0, 0, 0], ["Au", "1c", 0.5, 0.5, 0], ["N", "1b", 0, 0, 0.5]]}}, "values": {"formation_energy_eV_per_atom": -0.774, "energy_above_hull_meV_per_atom": 23, "cohesive_energy_eV_per_atom": 4.18, "band_gap_eV": 0.0, "states_at_fermi_level_per_eV_per_atom": 0.39, "unenhanced_sommerfeld_coefficient_mJ_per_K2_per_mol_of_atoms": 0.92, "density_g_per_cm3": 6.5, "volume_Å3_per_atom": 17.88, "magnetic_order": "antiferromagnetic", "kind_of_order_is_decided_in_this_method": true, "net_moment_μB_per_formula_unit": 0.0, "dimensions_of_bonding": 3, "is_polar": false, "nearest_neighbours_Å": {"Ni–N": 1.8, "Ca–N": 2.49, "Ca–Au": 3.07}, "neighbours": {"Ca": "2 N at 2.49 Å (180° apart), 4 Ni at 3.07 Å and 4 Au at 3.07 Å", "Ni": "2 N at 1.80 Å (180° apart) and 8 Ca at 3.07 Å", "Au": "8 Ca at 3.07 Å, 4 Ni at 3.53 Å and 2 Au at 3.60 Å", "N": "2 Ni at 1.80 Å (180° apart) and 4 Ca at 2.49 Å [NNi₂Ca₄ octahedron]"}, "shortest_distances_of_other_pairs_Å": {"Ca–Ca": 3.53, "Ni–Ni": 3.6}, "lowest_mixture_of_other_formulas": [{"formula": "CaNiN", "space_group": "P4_2/mmc", "share_of_atoms": 0.6, "formation_energy_eV_per_atom": -0.76, "structure_is_from": "the Materials Project"}, {"formula": "CaAu", "space_group": "P2_1/m", "share_of_atoms": 0.4, "formation_energy_eV_per_atom": -0.853, "structure_is_by_analogy": true}], "energy_above_that_mixture_meV_per_atom": 23}, "notes_on_the_results": {"notes": ["The formation energy is relative to fcc Ca, ferromagnetic fcc Ni, fcc Au and N₂ molecules.", "Only some starts reach its moments, and DFT often gives such a metal moments that the real one lacks, so this one's may not be real.", "Its bands and formation energy have no values with spin–orbit coupling, since the further runs for that didn't find the crystal's magnetic state again. Those runs have no gap, with the coupling or without it."]}, "run_times": {"relaxation_and_ground_state": ["The learned potential PET-OMat, first guess at the structure, which DFT may not use (5 atoms): 10 s on 4 vCPUs (AMD EPYC).", "r²SCAN single point, 15 runs: from 5 s (5 atoms, 350 k-points, light settings) to 38 s (10 atoms, 192 k-points, spin-polarised, light settings) on 4 vCPUs (AMD EPYC), summing to 3.4 min.", "r²SCAN single point, 2 runs (spin-polarised): 13 s (10 atoms, 504 k-points) and 23 s (20 atoms, 96 k-points, light settings) on 16 vCPUs (AMD EPYC).", "r²SCAN relaxation, 5 runs (5 atoms, 432 k-points, spin-polarised): from 16 s (4 steps) to 26 s (5 steps) on 4 vCPUs (AMD EPYC), summing to 99 s.", "r²SCAN relaxation, 2 runs (10 atoms, spin-polarised): 25 s (504 k-points, 4 steps) and 28 s (216 k-points, 9 steps) on 16 vCPUs (AMD EPYC).", "r²SCAN single point (10 atoms, 192 k-points, spin-polarised, light settings): 68 s on 4 vCPUs (AMD EPYC).", "r²SCAN single point with band energies (10 atoms, 504 k-points, bands at 138 k-points, spin-polarised): 18 s on 16 vCPUs (AMD EPYC).", "r²SCAN single point with density of states, 2 runs (10 atoms, 108 k-points, 864-point k-mesh for the density of states, spin-polarised): 19 to 22 s each on 16 vCPUs (AMD EPYC).", "r²SCAN+SOC single point with density of states (10 atoms, 108 k-points, 864-point k-mesh for the density of states): 37 s on 16 vCPUs (AMD EPYC).", "Together these used 75 vCPU-minutes."]}}